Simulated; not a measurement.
{"formula": "BaLaAlO4", "space_group": "P2_12_12_1", "property": "Pockels effect", "method": {"name": "r²SCAN perturbation theory for χ⁽²⁾, the Raman tensors, the Born charges and the vibrations at Γ, in a clamped cell at 0 K and at low optical frequency", "program": "The DFT code, with our own scripts for combining those by Veithen, Gonze and Ghosez's formula", "known_error": "In our tests on ten bulk crystals with gaps over 1.5 eV in r²SCAN, a main entry was typically 16% from the measured one and 0.6 to 1.3 times it, but three or four times off against films of AlN and GaN, and other entries were rougher."}, "notes": ["r is in Voigt's notation, with x, y and z along a, b and c. Symmetry gives the entries that aren't listed, and all change sign in the inverted crystal.", "Each largest value is over all polarisations of the light and directions of the field. The field's sense, which isn't given, is the one that makes r positive, and its parts' signs follow that.", "A field E changes the refractive index n by −n³rE/2.", "The remaining notes are on the crystal's structure and ground state.", "The gap in r²SCAN is typically 20 to 30% too narrow, by our tests."], "values": {"largest_r_pm_per_V": 1.07, "largest_n3r_pm_per_V": 8.03, "largest_n3r_over_the_permittivity_along_the_field_pm_per_V": 0.41, "of_the_largest_r": {"light_polarised": "at θ = 60° from z and φ = 42° from x", "field": "at θ = 45° from z and φ = 54° from x", "electrons_part_pm_per_V": 0.29, "ions_part_pm_per_V": 0.78, "clamped_permittivity_along_the_field": 19.6, "vibrations_that_give_most": [{"frequency_cm-1": 189, "part_pm_per_V": 0.42, "kinetic_energy": "61% on O and 27% on La"}]}, "r_pm_per_V": {"r63": 1.01, "r52": 0.95, "r41": 0.76}, "electrons_parts_pm_per_V": {"r63": 0.26, "r52": 0.26, "r41": 0.25}, "ions_parts_pm_per_V": {"r63": 0.76, "r52": 0.69, "r41": 0.52}, "refractive_indices_for_light_polarised": {"along a": 1.935, "along b": 1.982, "along c": 1.962}}, "structure": {"cell": {"a": 5.831, "b": 7.279, "c": 9.86}, "sites": [["Ba", "4a", 0.0126, 0.0859, 0.419], ["La", "4a", 0.0157, 0.2472, 0.8028], ["Al", "4a", 0.0174, 0.5271, 0.4161], ["O", "4a", 0.0053, 0.4154, 0.5753], ["O", "4a", 0.1177, 0.7496, 0.4492], ["O", "4a", 0.2414, 0.4359, 0.3159], ["O", "4a", 0.2409, 0.9874, 0.1726]], "relaxed_in": "r²SCAN", "starting_structure": "a calculated one from the Materials Project"}, "ground_state": {"method": "r²SCAN", "program": "dft", "energy_above_hull_meV_per_atom": 0, "magnetic_order": "none"}, "notes_on_the_results": {"notes": ["The electrons' response keeps r²SCAN's own gap, which is about 5.0 eV on its k-mesh, though a mesh can miss the band edges. The cell is clamped, as above its acoustic resonances, so the part that a piezoelectric strain adds is left out.", "The product n³r is largest for about the same light and field as r.", "The ratio of n³r to the clamped permittivity along the field is largest for about the same light and field as r."]}, "run_times": {"this_property": ["r²SCAN DFPT Raman tensors and χ⁽²⁾ with their ground state (28 atoms, 18 k-points, 48-point k-mesh for the density and further k-points of its own for the field's response): 2.9 min on 16 vCPUs (AMD EPYC).", "r²SCAN DFPT Γ-point phonons, permittivity and Born charges with their ground state (28 atoms, 24 k-points, further k-points of its own for the field's response): 97 s on 16 vCPUs (AMD EPYC).", "Together these used 73 vCPU-minutes."]}}